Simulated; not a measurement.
{"formula": "Sc4In3Si", "space_group": "Pmm2", "property": "optical response and colour of a metal", "method": {"name": "r²SCAN", "program": "dft", "known_error": "In our tests on 21 metals, its reflectance near 633 nm missed the measured one by 4 percentage points in the median, but by 19 to 28 in copper, TiN and AuAl₂, and in an earlier test by 38 in VN."}, "notes": ["The spectrum is that of independent particles, without local fields or spin–orbit coupling. The free electrons' damping isn't calculated, but taken as 0.1 eV. The transitions between bands are smeared by 0.1 eV, and their lifetimes, which would smooth peaks and dips, are left out.", "A reflectance is a flat surface's at normal incidence, and the colour is that of its mirror reflection in daylight. They and ε are means over polarisations. The film is free-standing and has that mean ε, and the sunlight is AM1.5G. The sphere is far smaller than the wavelength, and a value for a range is a mean over photon energy. The dip is the lowest clear local minimum from 390 to 750 nm, and its place is only rough.", "The lowest plasmon is taken as the first energy at which ε₁ rises through zero with an ε₂ under 2, or under 5 if that zero is sharp. The strongest peak of energy loss can lie far higher. Over 8 eV ε₁ often grazes zero, so the plasmon can be many eV wide, and another zero could have counted. Its energy hasn't been tested against measurement."], "values": {"unscreened_plasma_energy_of_free_electrons_eV": 3.12, "least_unscreened_plasma_energy_over_polarisations_eV": 2.4, "polarisation_of_plasmon_and_onset": "along a", "lowest_plasmon_eV": 13.11, "interband_onset_eV": null, "reflectance_percent": {"450 nm": 43, "550 nm": 46, "633 nm": 44, "650 nm": 43}, "permittivity_at_633_nm": {"ε1": 4.8, "ε2": 14}, "dip_in_reflectance": {"wavelength_nm": 660, "reflectance_percent": 43}, "interband_ε2": {"0.5 eV": 54, "0.75 eV": 24, "1 eV": 20, "1.25 eV": 19, "1.5 eV": 16, "2 eV": 15, "3 eV": 8.5, "5 eV": 14}, "colour_CIELAB": {"L*": 73, "a*": -1, "b*": 4, "C*": 4}, "sunlight_absorbed_by_an_opaque_piece_percent": 50, "daylight_through_a_10_nm_film_percent": 31, "width_of_hyperbolic_range_eV": 0.0, "absorption_of_a_small_sphere_in_water_um2_per_um3": {"400 to 700 nm": 19, "700 to 1350 nm": 7.9}, "mean_interband_ε2_from_800_to_2500_nm": 23}, "structure": {"cell": {"a": 4.033, "b": 4.241, "c": 10.619}, "sites": [["Sc", "1a", 0, 0, 0], ["Sc", "1b", 0, 0.5, 0.4968], ["Sc", "1c", 0.5, 0, 0.2562], ["Sc", "1d", 0.5, 0.5, 0.7825], ["In", "1a", 0, 0, 0.7257], ["In", "1b", 0, 0.5, 0.2159], ["In", "1c", 0.5, 0, 0.5381], ["Si", "1d", 0.5, 0.5, 0.0458]], "relaxed_in": "r²SCAN", "starting_structure": "a guess, made by putting other elements into a known structure and scaling its cell"}, "ground_state": {"method": "r²SCAN", "program": "dft", "energy_above_hull_meV_per_atom": 138, "magnetic_order": "none"}, "notes_on_the_results": {"notes": ["The free electrons' plasma energy is 3.12 eV (4.0 along a, 2.7 along b and 2.4 along c). The plasmon is given for light polarised along a, where the crystal conducts best. That polarisation's ε₁ first rises through zero at 1.63 eV, but with an ε₂ of 13 that is too damped to count as a plasmon. The lowest zero that is sharp, or has little loss, is the plasmon at 13.11 eV.", "Up to 8 eV, the mean ε₂ of the transitions between bands has a local peak of 14 at 5.1 eV. For light polarised along a, the ε₂ of the transitions between bands is already over 1 at 0.3 eV, the lowest energy that is looked at, so no onset is given. A clear window, in which it stays under 1 just above the plasmon, is looked for only where the plasmon lies under 5 eV.", "At 633 nm, depending on the polarisation, it reflects 44% along a, 43% along b and 45% along c, a contrast of 2 points.", "Between 0.5 and 5 eV, a small sphere of it in water absorbs with its most prominent peak at 3.00 eV, where its cross-section for each volume is 29 μm² per μm³ and ε is 0.60 + 7.7i for the polarisation that absorbs most. By 5 eV that cross-section has risen further, to 37. The sphere's plasmon needs ε₁ near −3.5 and a small ε₂.", "From 0.97 eV to 1.81 eV, ε₁ is negative for one polarisation and positive for another, and that is the widest of several such stretches. But to count as hyperbolic it has to be larger in size than ε₂ in both, and no such range is 0.05 eV wide. Within that stretch it comes nearest at 1.42 eV, where ε is −4.1 + 15i along a, 3.0 + 11i along b and 1.7 + 24i along c."]}, "run_times": {"this_property": ["r²SCAN single point with independent-particle optics (8 atoms, 336 k-points, 168-point k-mesh for the optics, 117 bands, k·p interpolation between the k-points): 75 s on 4 vCPUs (AMD EPYC)."]}}